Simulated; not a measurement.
{"material": "GaN with Sc on 50% of the cation sites, with the dopants confined to every second basal plane, stress-free", "wanted": "its permittivity, stiffness and piezoelectric constants", "series": ["GaN with 24 Sc on cation sites, in a cell of 48 formula units, stress-free: the dopants' arrangement changes", "GaN with n Sc on cation sites, in a cell of 48 formula units, with the dopants confined to every second basal plane, stress-free: the number n changes"], "method": "Plane-wave PAW DFT in our DFT code, at 0 K, in a neutral periodic cell of 48 formula units, Ga24Sc24N48, with a smooth cutoff centred at 570 eV (510 in HSE06). Structures were searched with the learned potential PET-MAD, and relaxed on the forces of r²SCAN+rVV10. The cell's a and c are relaxed, and it keeps its hexagonal shape. Values in r²SCAN, PBEsol, LDA and HSE06 are each relaxed again in that functional, on its own lattice. Gaps are between the last filled and the first empty level on four k-points that include Γ, after a search for lower electronic states. Optical permittivities and Born charges are by perturbation theory, on k-points that our DFT code refines. The ions' harmonic response, the stiffness and the Berry phases are by finite differences on a shifted 2×2×2 k-mesh, and in HSE06 on those four points.", "definitions": "Permittivities are relative and at fixed strain, stiffnesses are at fixed field, and piezoelectric constants are the proper ones. All are those of one domain, with no part from moving walls, hopping defects or a change of phase. Axis 3 is c, from a cation to the anion that it bonds along c, and the tensors are averaged about it. d33f = e33/C33 and e31f = e31 − e33·C13/C33 are a clamped film's, kt² = e33²/(e33² + ε₀·ε33·C33), and the sound speed is the longitudinal one at open circuit. The effective polar frequency is that at which one vibration with all the Born charges' strength would give the ions' part of the permittivity. The shifts are means along axis 3, for a field or a strain along it, and linearity is tested only there. Coordinations are Hoppe's effective ones.", "known_errors": ["Mean errors of r²SCAN+rVV10 against measurements at room temperature, with marks that were set beforehand: undoped wurtzites' stiffness, 5% on 15 values (mark 10%); undoped wurtzites' piezoelectric constants, 17% on 6 values (mark 20%); undoped wurtzites' static permittivity, 8% on 5 values (mark 15%); d33 in wurtzite alloys other than AlScN, 57% on 4 values (mark 30%), which misses; their gain in d33, 37% on 6 changes with doping (mark 50%); wurtzites' optical permittivity, 12% on 11 values (mark 10%) and 37% on 5 changes with doping (mark 50%), which misses.", "For GaN alone, the sizes were off by these amounts: static permittivity +0 to +1% (2 values); stiffness −2 to +5% (5 values); optical permittivity +1% (1 value).", "Most alloys' measured values are films' or resonators', and laboratories differ by up to about half, so that error may not all be the method's. Strained films, GaN's piezoelectric constants and hosts other than AlN, GaN and ZnO weren't checked against measurements.", "Against denser k-meshes, in three alloys, the semilocal permittivities, stiffnesses and e33 moved by 0.2% at most, and the shears' e by under 2%.", "In 8 polar cells VASP, along our DFT code's patterns of shifts, differed on average by 12.6% in the ions' part of ε33, 1.2% in e33 and 0.3% in C33.", "In 12 nitride alloys, the standard deviation between two or three quasi-random arrangements was 0 to 8% in e33, 1 to 12% in d33f and 0 to 5% in ε33."], "phases": {"wurtzite": {"static_permittivity_33": {"r²SCAN+rVV10": 13.23, "r²SCAN": 13.27, "PBEsol": 14.33, "LDA": 14.05, "HSE06": 12.8}, "static_permittivity_11": {"r²SCAN+rVV10": 11.67, "r²SCAN": 11.78, "PBEsol": 12.33, "LDA": 11.98, "HSE06": 11.23}, "optical_permittivity_33": {"r²SCAN+rVV10": 5.92, "r²SCAN": 5.9, "PBEsol": 6.5, "LDA": 6.46, "HSE06": 5.48}, "optical_permittivity_11": {"r²SCAN+rVV10": 6.14, "r²SCAN": 6.12, "PBEsol": 6.68, "LDA": 6.61, "HSE06": 5.65}, "e33_C_per_m2": {"r²SCAN+rVV10": 1.63, "r²SCAN": 1.52, "PBEsol": 1.65, "LDA": 1.76, "HSE06": 1.55}, "e31_C_per_m2": {"r²SCAN+rVV10": -0.41, "r²SCAN": -0.37, "PBEsol": -0.4, "LDA": -0.43, "HSE06": -0.38}, "e15_C_per_m2": {"r²SCAN+rVV10": -0.3, "r²SCAN": -0.28, "PBEsol": -0.3, "LDA": -0.32, "HSE06": -0.28}, "d33_pm_per_V": {"r²SCAN+rVV10": 14.7, "r²SCAN": 12.9, "PBEsol": 16.1, "LDA": 17.4, "HSE06": 12.9}, "d31_pm_per_V": {"r²SCAN+rVV10": -5.7, "r²SCAN": -4.9, "PBEsol": -6.1, "LDA": -6.6, "HSE06": -4.9}, "d15_pm_per_V": {"r²SCAN+rVV10": -5.2, "r²SCAN": -4.8, "PBEsol": -5.5, "LDA": -5.7, "HSE06": -4.5}, "d33f_pm_per_V": {"r²SCAN+rVV10": 7.93, "r²SCAN": 7.25, "PBEsol": 8.57, "LDA": 8.83, "HSE06": 7.32}, "e31f_C_per_m2": {"r²SCAN+rVV10": -1.39, "r²SCAN": -1.24, "PBEsol": -1.42, "LDA": -1.57, "HSE06": -1.26}, "thickness_coupling_kt2_percent": {"r²SCAN+rVV10": 10.0, "r²SCAN": 8.6, "PBEsol": 10.0, "LDA": 11.1, "HSE06": 9.1}, "C33_GPa": {"r²SCAN+rVV10": 206, "r²SCAN": 209, "PBEsol": 193, "LDA": 200, "HSE06": 212}, "C11_GPa": {"r²SCAN+rVV10": 269, "r²SCAN": 267, "PBEsol": 259, "LDA": 274, "HSE06": 274}, "C12_GPa": {"r²SCAN+rVV10": 124, "r²SCAN": 120, "PBEsol": 120, "LDA": 130, "HSE06": 122}, "C13_GPa": {"r²SCAN+rVV10": 123, "r²SCAN": 119, "PBEsol": 119, "LDA": 129, "HSE06": 120}, "C44_GPa": {"r²SCAN+rVV10": 58, "r²SCAN": 58, "PBEsol": 54, "LDA": 56, "HSE06": 62}, "sound_speed_along_c_km_per_s": {"r²SCAN+rVV10": 7.03, "r²SCAN": 7.05, "PBEsol": 6.79, "LDA": 6.86, "HSE06": 7.11}, "gap_eV": {"r²SCAN+rVV10": 2.62, "r²SCAN": 2.63, "PBEsol": 2.18, "LDA": 2.34, "HSE06": 3.46}, "lattice_constants_A": {"r²SCAN+rVV10": [3.362, 5.231], "r²SCAN": [3.366, 5.252], "PBEsol": [3.359, 5.222], "LDA": [3.329, 5.172], "HSE06": [3.364, 5.244]}, "what_explains_them_in_r²SCAN+rVV10": {"c_over_a": 1.556, "mean_u": 0.3898, "least_and_most_buckling_of_a_column_A": [0.48, 0.68], "volume_per_cation_site_A3": 25.6, "density_g_per_cm3": 4.629, "by_element": {"Sc": {"coordination": 3.9, "bond_A": 2.056, "bader_charge_e": 1.88, "born_charge_11_33_e": [3.17, 3.24], "shift_against_N_pm_per_MV_per_cm": 0.37, "shift_against_N_pm_per_percent_of_strain": 1.39}, "Ga": {"coordination": 4.0, "bond_A": 1.992, "bader_charge_e": 1.61, "born_charge_11_33_e": [2.79, 2.81], "shift_against_N_pm_per_MV_per_cm": 0.31, "shift_against_N_pm_per_percent_of_strain": 1.28}, "N": {"coordination": 3.9, "bond_A": 2.022, "bader_charge_e": -1.75, "born_charge_11_33_e": [-2.98, -3.02]}}, "effective_polar_frequency_11_33_per_cm": [529, 466], "ions'_part_of_the_permittivity_33": {"linear": 7.31, "between fields of ±1 MV/cm": 7.31}, "with_the_ions_clamped": {"e33_C_per_m2": -0.9, "C33_GPa": 309}, "ions'_part_of_e33_C_per_m2": {"linear": 2.54, "between strains of ±0.5%": 2.53}}}}, "changes": {"from": "GaN with Sc on 50% of the cation sites, stress-free", "the wurtzite phase's static permittivity along c": {"r²SCAN+rVV10": -2.37, "r²SCAN": -2.06, "PBEsol": -2.14, "LDA": -2.55, "HSE06": -1.89, "methods_agree_on_the_sign": "yes"}, "the wurtzite phase's e33, in C/m²": {"r²SCAN+rVV10": -1.12, "r²SCAN": -1.01, "PBEsol": -1.1, "LDA": -1.31, "HSE06": -0.95, "methods_agree_on_the_sign": "yes"}, "the wurtzite phase's d33 with its plane clamped, in pm/V": {"r²SCAN+rVV10": -10.47, "r²SCAN": -8.85, "PBEsol": -11.07, "LDA": -13.43, "HSE06": -8.25, "methods_agree_on_the_sign": "yes"}, "the wurtzite phase's thickness coupling kt², in %": {"r²SCAN+rVV10": -16.8, "r²SCAN": -14.5, "PBEsol": -17.0, "LDA": -20.7, "HSE06": -13.9, "methods_agree_on_the_sign": "yes"}, "the wurtzite phase's C33, in GPa": {"r²SCAN+rVV10": 56, "r²SCAN": 52, "PBEsol": 53, "LDA": 62, "HSE06": 51, "methods_agree_on_the_sign": "yes"}}, "r²SCAN+rVV10_structure_of_the_wurtzite_phase": {"cell_A": [[10.085, 0.0, 0.0], [0.0, 11.645, 0.0], [0.0, 0.0, 10.462]], "fractional_positions": {"Sc": "0.0000 0.0000 0.9970; 0.1667 0.2500 0.9970; 0.0000 0.0000 0.4970; 0.1667 0.2500 0.4970; 0.0000 0.5000 0.9970; 0.1667 0.7500 0.9970; 0.0000 0.5000 0.4970; 0.1667 0.7500 0.4970; 0.3333 0.0000 0.9970; 0.5000 0.2500 0.9970; 0.3333 0.0000 0.4970; 0.5000 0.2500 0.4970; 0.3333 0.5000 0.9970; 0.5000 0.7500 0.9970; 0.3333 0.5000 0.4970; 0.5000 0.7500 0.4970; 0.6667 0.0000 0.9970; 0.8333 0.2500 0.9970; 0.6667 0.0000 0.4970; 0.8333 0.2500 0.4970; 0.6667 0.5000 0.9970; 0.8333 0.7500 0.9970; 0.6667 0.5000 0.4970; 0.8333 0.7500 0.4970", "Ga": "0.0000 0.1667 0.2530; 0.1667 0.4167 0.2530; 0.0000 0.1667 0.7530; 0.1667 0.4167 0.7530; 0.0000 0.6667 0.2530; 0.1667 0.9167 0.2530; 0.0000 0.6667 0.7530; 0.1667 0.9167 0.7530; 0.3333 0.1667 0.2530; 0.5000 0.4167 0.2530; 0.3333 0.1667 0.7530; 0.5000 0.4167 0.7530; 0.3333 0.6667 0.2530; 0.5000 0.9167 0.2530; 0.3333 0.6667 0.7530; 0.5000 0.9167 0.7530; 0.6667 0.1667 0.2530; 0.8333 0.4167 0.2530; 0.6667 0.1667 0.7530; 0.8333 0.4167 0.7530; 0.6667 0.6667 0.2530; 0.8333 0.9167 0.2530; 0.6667 0.6667 0.7530; 0.8333 0.9167 0.7530", "N": "0.0000 0.0000 0.2015; 0.1667 0.2500 0.2015; 0.0000 0.1667 0.4384; 0.1667 0.4167 0.4384; 0.0000 0.0000 0.7015; 0.1667 0.2500 0.7015; 0.0000 0.1667 0.9384; 0.1667 0.4167 0.9384; 0.0000 0.5000 0.2015; 0.1667 0.7500 0.2015; 0.0000 0.6667 0.4384; 0.1667 0.9167 0.4384; 0.0000 0.5000 0.7015; 0.1667 0.7500 0.7015; 0.0000 0.6667 0.9384; 0.1667 0.9167 0.9384; 0.3333 0.0000 0.2015; 0.5000 0.2500 0.2015; 0.3333 0.1667 0.4384; 0.5000 0.4167 0.4384; 0.3333 0.0000 0.7015; 0.5000 0.2500 0.7015; 0.3333 0.1667 0.9384; 0.5000 0.4167 0.9384; 0.3333 0.5000 0.2015; 0.5000 0.7500 0.2015; 0.3333 0.6667 0.4384; 0.5000 0.9167 0.4384; 0.3333 0.5000 0.7015; 0.5000 0.7500 0.7015; 0.3333 0.6667 0.9384; 0.5000 0.9167 0.9384; 0.6667 0.0000 0.2015; 0.8333 0.2500 0.2015; 0.6667 0.1667 0.4384; 0.8333 0.4167 0.4384; 0.6667 0.0000 0.7015; 0.8333 0.2500 0.7015; 0.6667 0.1667 0.9384; 0.8333 0.4167 0.9384; 0.6667 0.5000 0.2015; 0.8333 0.7500 0.2015; 0.6667 0.6667 0.4384; 0.8333 0.9167 0.4384; 0.6667 0.5000 0.7015; 0.8333 0.7500 0.7015; 0.6667 0.6667 0.9384; 0.8333 0.9167 0.9384"}}, "run_times": ["one phase's search with PET-MAD, and its r²SCAN+rVV10 relaxations in our DFT code, 2 runs (96 atoms): 103 to 143 s each on 8 vCPUs (AMD EPYC).", "r²SCAN+rVV10 relaxations and responses to fields and strains, for 1 phase, in our DFT code (96 atoms): 113 s on one H200.", "the phases relaxed again in r²SCAN, in our DFT code, with steps from PET-MAD (96 atoms): 69 s on 8 vCPUs (AMD EPYC).", "r²SCAN relaxations and responses to fields and strains, for 1 phase, in our DFT code (96 atoms): 96 s on one H200.", "the phases relaxed again in PBEsol, in our DFT code, with steps from PET-MAD (96 atoms): 38 s on 8 vCPUs (AMD EPYC).", "PBEsol relaxations and responses to fields and strains, for 1 phase, in our DFT code (96 atoms): 65 s on one H200.", "the phases relaxed again in LDA, in our DFT code, with steps from PET-MAD (96 atoms): 58 s on 8 vCPUs (AMD EPYC).", "LDA relaxations and responses to fields and strains, for 1 phase, in our DFT code (96 atoms): 69 s on one H200.", "HSE06 relaxations and responses to fields and strains, for 1 phase, in our DFT code (96 atoms): 233 s on one H200."]}